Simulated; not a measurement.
{"formula": "HfCo2Au", "space_group": "P4/mmm", "property": "optical response and colour of a metal", "method": {"name": "r²SCAN", "program": "dft", "known_error": "In our tests on 21 metals, its reflectance near 633 nm missed the measured one by 4 percentage points in the median, but by 19 to 28 in copper, TiN and AuAl₂, and in an earlier test by 38 in VN."}, "notes": ["The spectrum is that of independent particles, without local fields or spin–orbit coupling. The free electrons' damping isn't calculated, but taken as 0.1 eV. The transitions between bands are smeared by 0.1 eV, and their lifetimes, which would smooth peaks and dips, are left out.", "A reflectance is a flat surface's at normal incidence, and the colour is that of its mirror reflection in daylight. They and ε are means over polarisations. The film is free-standing and has that mean ε, and the sunlight is AM1.5G. The sphere is far smaller than the wavelength, and a value for a range is a mean over photon energy.", "r²SCAN puts the filled d bands of Au too high, so any transitions from them begin too low, in a true metal by some tenths of an eV. These are the figures of the magnetic order that is given, and can change much with that order. The plasma energy and colour can be far off if the moments are false.", "The lowest plasmon is taken as the first energy at which ε₁ rises through zero with an ε₂ under 2, or under 5 if that zero is sharp. The strongest peak of energy loss can lie far higher. Over 8 eV ε₁ often grazes zero, so the plasmon can be many eV wide, and another zero could have counted. Its energy hasn't been tested against measurement.", "The remaining notes are on the crystal's structure and ground state.", "r²SCAN puts the magnetic metals Cr, Fe and Co too low in energy beside many of their compounds, so one that has been made can seem unstable, most of all where that element is among its competing phases.", "r²SCAN can give a metal moments that are too large, or that the real one lacks, and can choose the wrong order."], "values": {"unscreened_plasma_energy_of_free_electrons_eV": 3.01, "least_unscreened_plasma_energy_over_polarisations_eV": 2.77, "polarisation_of_plasmon_and_onset": "across c", "lowest_plasmon_eV": 14.74, "interband_onset_eV": null, "reflectance_percent": {"450 nm": 58, "550 nm": 60, "633 nm": 59, "650 nm": 59}, "permittivity_at_633_nm": {"ε1": 15, "ε2": 35}, "interband_ε2": {"0.5 eV": 20, "0.75 eV": 16, "1 eV": 20, "1.25 eV": 24, "1.5 eV": 28, "2 eV": 35, "3 eV": 30, "5 eV": 6.4}, "colour_CIELAB": {"L*": 82, "a*": -2, "b*": 0, "C*": 2}, "sunlight_absorbed_by_an_opaque_piece_percent": 43, "daylight_through_a_10_nm_film_percent": 11, "width_of_hyperbolic_range_eV": 0.0, "absorption_of_a_small_sphere_in_water_um2_per_um3": {"400 to 700 nm": 7.8, "700 to 1350 nm": 2.4}, "mean_interband_ε2_from_800_to_2500_nm": 21}, "structure": {"cell": {"a": 3.963, "c": 3.606}, "sites": [["Hf", "1a", 0, 0, 0], ["Co", "2e", 0, 0.5, 0.5], ["Au", "1c", 0.5, 0.5, 0]], "relaxed_in": "r²SCAN", "starting_structure": "a calculated one from the Alexandria database"}, "ground_state": {"method": "r²SCAN", "program": "dft", "energy_above_hull_meV_per_atom": 154, "magnetic_order": "ferromagnetic"}, "notes_on_the_results": {"notes": ["The free electrons' plasma energy is 3.01 eV (3.1 across c and 2.8 along c). The plasmon is given for light polarised across c, where the crystal conducts best. That polarisation's ε₁ first rises through zero at 0.54 eV, but with an ε₂ of 32 that is too damped to count as a plasmon. The lowest zero that is sharp, or has little loss, is the plasmon at 14.74 eV.", "Up to 8 eV, the mean ε₂ of the transitions between bands has a local peak of 36 at 2.2 eV. For light polarised across c, the ε₂ of the transitions between bands is already over 1 at 0.3 eV, the lowest energy that is looked at, so no onset is given. A clear window, in which it stays under 1 just above the plasmon, is looked for only where the plasmon lies under 5 eV.", "The absorption of a small sphere of it in water has no strong, clear peak between 0.5 and 5 eV, but rises to 80 μm² per μm³ by 5 eV. The sphere's plasmon needs ε₁ near −3.5 and a small ε₂.", "From 2.48 eV to 2.98 eV, ε₁ is negative for one polarisation and positive for another, and that is the widest of several such stretches. But to count as hyperbolic it has to be larger in size than ε₂ in both, and no such range is 0.05 eV wide. Within that stretch it comes nearest at 2.95 eV, where ε is −2.0 + 25i across c and 3.1 + 40i along c."]}, "run_times": {"this_property": ["r²SCAN single point with independent-particle optics (4 atoms, 3,888 k-points, 972-point k-mesh for the optics, 75 bands, k·p interpolation between the k-points, spin-polarised): 2.3 min on 4 vCPUs (Intel Xeon)."]}}